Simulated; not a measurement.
{"formula": "AgIn5Ga4", "space_group": "P4/mmm", "property": "orbital make-up of the electronic states", "method": {"name": "r²SCAN, with Löwdin's projections of the states", "program": "our DFT code", "known_error": "In our tests on 61 crystals, our DFT code and VASP agreed within 0.05 eV on a centre and 1 point on a share nine times in ten, but another choice of orbitals often changes a share by 10 to 60% of itself, and typically moves a centre by 0.1 eV, or by 0.3 for an early metal's d and 0.7 for a metal's p."}, "notes": ["Our DFT code projects the states on free atoms' orbitals, made orthogonal by Löwdin's method, and our own script averages over energy, so counts and shares are approximate.", "A shell's centre is the mean energy of the middle 80% of its filled states, over all its element's atoms, and its marks are the means around their 10% and 90% points. Its count includes its share of the bonds, so a formally empty shell has one too.", "Energies are from the Fermi level, and states are counted down to −12 eV, or −17 for In 5s, In 5p, Ga 4s and Ga 4p. A shell may have gaps between its marks, so its centre is a mean and needn't be a level. Weight in a distant band can pull a mark far out, and the centre too.", "Densities of states are of both spins, and are converged to about 5%, except beside narrow peaks and in dips. Those at the Fermi level are averaged over about 0.1 eV, so beside a steep edge they take in its tail.", "The rest of the states lies in shells that aren't named, such as most elements' outer s, or in no orbital, as between the atoms. Most metals' empty p shells aren't projected on, so their neighbours' counts and shares take in part of that weight.", "These states are calculated without spin–orbit coupling, which would split In 5p."], "structure": {"cell": {"a": 3.173, "c": 21.663}, "sites": [["Ag", "1a", 0, 0, 0], ["In", "1d", 0.5, 0.5, 0.5], ["In", "2h", 0.5, 0.5, 0.0944], ["In", "2h", 0.5, 0.5, 0.2981], ["Ga", "2g", 0, 0, 0.1957], ["Ga", "2g", 0, 0, 0.3984]], "relaxed_in": "r²SCAN", "starting_structure": "a calculated one from the Alexandria database"}, "values": {"filled_shells": {"Ag 4d": {"electrons_per_atom": 9.8, "centre_eV": -5.21, "lower_mark_eV": -6.1, "upper_mark_eV": -4.2}, "In 5s": {"electrons_per_atom": 1.2, "centre_eV": -4.84, "lower_mark_eV": -9.0, "upper_mark_eV": -1.0}, "In 5p": {"electrons_per_atom": 1.8, "centre_eV": -3.99, "lower_mark_eV": -8.4, "upper_mark_eV": -0.6}, "Ga 4s": {"electrons_per_atom": 1.4, "centre_eV": -4.9, "lower_mark_eV": -9.0, "upper_mark_eV": -1.1}, "Ga 4p": {"electrons_per_atom": 1.7, "centre_eV": -3.79, "lower_mark_eV": -8.4, "upper_mark_eV": -0.6}}, "states_at_the_fermi_level_per_eV_per_atom": 0.42, "mean_states_per_eV_per_atom_in_ranges_from_the_fermi_level": {"−1.5 to 0 eV": 0.39, "−0.3 to 0 eV": 0.41, "0 to 0.3 eV": 0.36, "0 to 1.5 eV": 0.4}, "shares_at_the_fermi_level_percent": {"In 5p": 36, "Ga 4p": 28, "In 5s": 16, "Ga 4s": 13, "Ag 4d": 1, "the rest": 5}, "states_at_the_fermi_level_per_eV_per_atom_of_its_element": {"Ag 4d": 0.05, "In 5s": 0.14, "In 5p": 0.3, "Ga 4s": 0.14, "Ga 4p": 0.3}}, "ground_state": {"method": "r²SCAN", "program": "our DFT code", "energy_above_hull_meV_per_atom": 107, "magnetic_order": "none"}, "notes_on_the_results": {"notes": ["Within 1.5 eV of the Fermi level the density of states, per eV and atom and averaged over about 0.1 eV, is highest (0.45) at +0.90 eV. Within 1.5 eV of the Fermi level it is lowest (0.35) at −1.05 eV."]}, "run_times": {"this_property": ["Our DFT code, r²SCAN single point with density of states (10 atoms, 363 k-points, 1,323-point k-mesh for the density of states): 17 s on 16 vCPUs (AMD EPYC)."]}}